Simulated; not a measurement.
{"formula": "Mg4InSn3", "space_group": "Pmmm", "property": "electric field gradients and quadrupole couplings", "method": {"name": "r²SCAN", "program": "dft", "known_error": "In our tests on 74 crystals, 83 quadrupole couplings of various elements lay typically 10% from the measured ones, and within 25% four times in five, though small ones can be far off."}, "notes": ["The gradients are for atoms at rest. Vzz is the tensor's principal value of largest size. A coupling is the size of eQVzz/h, for the isotope's tabulated quadrupole moment Q (Stone, IAEA, INDC(NDS)-0833, 2021). A site's number counts its element's sites in the structure's order.", "Spin–orbit coupling is left out, which can move the gradients at and beside In and Sn. In our tests it moved some heavy elements' by next to nothing, and Bi's in Bi₂Se₃ by over half.", "The remaining notes are on the crystal's structure and ground state.", "r²SCAN puts grey tin, the reference for Sn, about 0.1 eV per atom too far below white tin, the metal (against the real difference in Mehl et al., arXiv:2010.07168). So a metal's formation energy can be about 0.1 eV too high for each Sn atom, as our fit to measured intermetallics also finds, with a wide scatter. That changes its energy above the hull only where elemental Sn is a competing phase."], "caution": "Some of these results are doubtful; see the notes after them.", "values": {"sites": {"Mg1": {"Vzz_1e21_V_per_m2": 0.09, "asymmetry": 0.73, "isotope": "25Mg", "quadrupole_coupling_size_MHz": 0.45, "highest_NQR_line_MHz": 0.125}, "Mg2": {"Vzz_1e21_V_per_m2": -0.08, "asymmetry": 0.56, "isotope": "25Mg", "quadrupole_coupling_size_MHz": 0.381, "highest_NQR_line_MHz": 0.108}, "Mg3": {"Vzz_1e21_V_per_m2": 0.06, "asymmetry": 0.92, "isotope": "25Mg", "quadrupole_coupling_size_MHz": 0.284, "highest_NQR_line_MHz": 0.076}, "In": {"Vzz_1e21_V_per_m2": -5.06, "asymmetry": 0.32, "Vzz_axis": "along a", "isotope": "115In", "quadrupole_coupling_size_MHz": 94.4, "highest_NQR_line_MHz": 15.6}, "Sn1": {"Vzz_1e21_V_per_m2": -11.8, "asymmetry": 0.22}, "Sn2": {"Vzz_1e21_V_per_m2": -10.5, "asymmetry": 0.26}}}, "structure": {"cell": {"a": 4.288, "b": 4.607, "c": 9.421}, "sites": [["Mg", "1a", 0, 0, 0], ["Mg", "1c", 0, 0, 0.5], ["Mg", "2r", 0, 0.5, 0.2494], ["In", "1f", 0.5, 0.5, 0], ["Sn", "1h", 0.5, 0.5, 0.5], ["Sn", "2s", 0.5, 0, 0.2468]], "relaxed_in": "r²SCAN", "starting_structure": "a calculated one from the Alexandria database"}, "ground_state": {"method": "r²SCAN", "program": "dft", "energy_above_hull_meV_per_atom": 100, "magnetic_order": "none"}, "notes_on_the_results": {"notes": ["By Löwdin's projections, In's p orbital along the axis of Vzz holds 1.11 electrons, and the two across it 0.82 each on average. These counts move charge from anions to cations, so they compare only between sites with like neighbours, and to about 0.03 electron. In our tests such counts followed large changes of a gradient, but not always those of about 10%.", "At Mg1, Mg2, Mg3, Sn1 and Sn2, a coarser mesh of k-points may change the gradient by up to a quarter, or by 0.04 × 10²¹ V/m² where it is small.", "Where the asymmetry is near 1, Vzz's sign and axis say little."]}, "run_times": {"this_property": ["r²SCAN single point with electric field gradients, 2 runs (8 atoms): 10 s (990 k-points) and 19 s (2,184 k-points) on 16 vCPUs (AMD EPYC).", "r²SCAN single point (8 atoms, 504 k-points): 24 s on 4 vCPUs (AMD EPYC).", "Together these used 9.3 vCPU-minutes."]}}